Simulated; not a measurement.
{"formula": "Y4N2Te2Se", "space_group": "C2/m", "property": "surface energy and band edges", "of": {"face": "(0 0 1)", "termination": "Te, with Y at 1.65 Å beneath it as cut"}, "method": {"name": "r²SCAN on a slab, with HSE06 for the band edges that are marked so", "program": "dft", "known_error": "In our tests on ten faces, ionisation energies were on average 0.4 eV off in HSE06 and 0.8 in r²SCAN, and up to 1.1 and 1.7 too low (MgO), and seven faces' affinities 0.3 and 0.4 eV off on average, and up to 0.9 and 1.2; the surface energy is untested."}, "notes": ["The band edges are the crystal's own, and leave out the face's states in the gap.", "The cut breaks 19.1 Y–Te (3.36 to 3.75 Å) bonds per nm², for the two new faces together.", "The slab is bare and stoichiometric. A learned potential (PET-OMat) chose its cut and starting positions, from which r²SCAN relaxed it, with its middle held. A reconstruction may have been missed.", "The values leave out spin–orbit coupling."], "caution": "The crystal's structure or ground state is in some doubt; see the notes after the results.", "structure": {"cell": {"a": 15.64, "b": 4.013, "c": 7.263, "beta": 106.5}, "sites": [["Y", "4i", 0.2104, 0, 0.1482], ["Y", "4i", 0.446, 0, 0.2262], ["N", "4i", 0.3233, 0, 0.0119], ["Te", "4i", 0.1344, 0, 0.5374], ["Se", "2a", 0, 0, 0]], "relaxed_in": "r²SCAN", "starting_structure": "a calculated one from the Alexandria database", "slab": {"atoms": 27, "thickness_A": 20.9, "surface_cell": {"a": 4.01, "b": 8.07, "gamma": 75.6}}}, "values": {"surface_energy_J_per_m2": 0.4, "ionisation_energy_eV": 5.51, "electron_affinity_eV": 4.77, "ionisation_energy_hse06_eV": 5.71, "electron_affinity_hse06_eV": 4.63, "gap_at_face_eV": 0.44, "filled_surface_states_above_valence_top_eV": 0.3, "tensile_surface_stress_averaged_over_directions_N_per_m": -1.0, "outer_atoms_move_out_from_slab_middle_A": {"Te": -0.17}}, "ground_state": {"method": "r²SCAN", "program": "dft", "energy_above_hull_meV_per_atom": 48, "magnetic_order": "none"}, "notes_on_the_results": {"notes": ["The remaining notes are on the crystal's structure and ground state.", "Without spin–orbit coupling, a narrow gap in r²SCAN of a compound of Sb, Te, Hg or Tl can be too wide as well as too narrow."]}, "run_times": {"this_property": ["The learned potential PET-OMat, first guess at the structure, which DFT may not use (9 atoms): 10 s on 4 vCPUs (AMD EPYC).", "The learned potential PET-OMat, screening and relaxations of candidate slabs, 3 runs (at most 128 atoms): from 53 s (1 face) to 3.5 min (14 faces) on 16 vCPUs (AMD EPYC), summing to 5.5 min.", "r²SCAN relaxation in a fixed cell, 6 runs (cell with vacuum): from 15 s (18 atoms, 18 k-points, 5 steps) to 81 s (72 atoms, 9 k-points, 4 steps) on 16 vCPUs (AMD EPYC), summing to 5.2 min.", "r²SCAN single point, 4 runs: from 17 s (18 atoms, 8 k-points, cell with vacuum) to 40 s (18 atoms, 28 k-points, cell with vacuum) on 4 vCPUs (AMD EPYC), summing to 1.7 min.", "r²SCAN single point, 8 runs: from 13 s (18 atoms, 96 k-points) to 92 s (81 atoms, 8 k-points, cell with vacuum) on 16 vCPUs, summing to 5.4 min.", "r²SCAN single point with band energies, 3 runs (cell with vacuum): from 50 s (27 atoms, 28 k-points, bands at 32 k-points) to 2.1 min (72 atoms, 16 k-points, bands at 17 k-points) on 16 vCPUs (AMD EPYC), summing to 4.7 min.", "r²SCAN single point with band energies, 2 runs (9 atoms, bands at 1 k-point): 9 s (80 k-points) and 10 s (96 k-points) on 4 vCPUs (AMD EPYC).", "HSE06 single point with band energies (9 atoms, 80 k-points, bands at 5 k-points): 30 s on 16 vCPUs (AMD EPYC).", "HSE06 single point, 3 runs (cell with vacuum): from 35 s (18 atoms, 8 k-points) to 5.3 min (54 atoms, 6 k-points) on 16 vCPUs (AMD EPYC), summing to 8.2 min.", "Together these used 8.0 vCPU-hours.", "These runs were for 3 cuts of its faces together."]}}